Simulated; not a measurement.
{"film": "amorphous In–Ga–Zn oxide (In:Ga:Zn = 3:1:1)", "defect": "one added F", "series": "Added F atoms in amorphous In–Ga–Zn oxide (In:Ga:Zn = 3:1:1), from site to site", "method": "Plane-wave PAW DFT in our DFT code, at the one k-point (¼, ¼, ¼) and at the film's own fixed lattice. r²SCAN found the structures, with the middle of a smooth cutoff at 330 eV in the searches and then at 540 eV. HSE06, DD-PBE0 and HISS are single points at those structures, at 510 eV. DD-PBE0 has 1/ε∞ = 0.26 of exact exchange, by the film's calculated ε∞, and HISS is a double range-separated hybrid. An even number of electrons was relaxed without spin, and then tested for a lower magnetic state in r²SCAN, but not in the hybrids. \"HSE06, relaxed\" is no single point, but has each structure converged again in HSE06. At each charge DFT relaxed starting structures about the site. Where a first round of those gave a form of the wanted sort, with an even number of electrons, a learned potential proposed more. The lowest form of that sort was taken, which needn't be the lowest in the cell. Where hops were searched, it then settled, step by step, into any lower minimum that it reaches with its charge kept, either over less than 0.2 eV or, if that minimum is no hop away, by a way no higher than its lowest hop. The film wasn't annealed about it. Only the ion F⁻ was searched, between the film's atoms or in the place of an O that it pushes out. The first starts lay within about 3.5 Å of the chosen O, and were followed wherever they relaxed to. A formation energy has the Fermi level at the same method's conduction edge, counts F from ½F₂ at rest, and has Kumagai and Oba's correction for a charge's images. The edges are from a 2×2×2 mesh through Γ. Electrons that spread over more than a quarter of the atoms are the band's, and give no value. Atoms' charges and spins, lengths and harmonic wavenumbers are r²SCAN's, the last with all but the defect's own atoms held. A free energy adds the ideal gases, those atoms' modes and an O₂'s spin states, less the chosen O's three modes for each O of the film that those atoms include or replace, and no other change in the film's vibrations or edges. To see whether the glass itself had relaxed, each of r²SCAN's forms was undone and relaxed, which can miss a gain. A form one hop away wasn't, and may include one. It's the end of a hop that was recorded, and others may end lower. In, Ga and Zn count as bonded to O, F or N within 2.65, 2.35 and 2.5 Å, and to Cl within 0.35 more. Two anions are bonded within 2.1 Å, or 2.3 with Cl. A metal's count of O leaves out an added O₂. Its bond to O is broken or made if it passes that length by 0.15 Å on both sides. Coordinates are in Å from the middle of the defect's anions, or from the O that has most of a lone hole, as are a form's distances to the chosen site and to other forms. The film's change leaves out any atom that is added or taken out, with its bonds.", "film's_making": "The film is modelled by 8 cubic, periodic and stoichiometric cells of 168 atoms, with no surface and no hydrogen of their own. A learned potential cooled each from a melt, at 10 K/ps from 1,900 to 700 K, at no pressure. r²SCAN relaxed the cells to zero pressure, though a cube keeps a shear stress of about 1 GPa, and aged them: it put a vacancy (neutral, and +2) or a proton at each O, or a hydride beside each metal atom, relaxed, undid that and relaxed again, and kept any form that was over 0.04 eV lower with no O–O or metal–metal bond. A wider search can still find lower ones. A sputtered or ALD film isn't made so, and its structure may differ.", "known_errors": "At 30 sites of ten such defects in three compositions, r²SCAN's search was repeated with up to twice the starts and other random shakes. Of their 55 forms, 51 kept their energy within 0.05 eV. The other four differed by 0.3 to 0.5 eV (20 to 35% of r²SCAN's mean gap), two each way, so a search can miss a lower form. In cells four times as large, relaxed again in r²SCAN at the lower cutoff and with no new search, 55 formation energies moved by 0.13 eV, and 39 levels by 0.12 (root mean squares; both about 9% of that gap). Those of charged added O, of two holes and of two trapped electrons moved by up to 0.5. At the same structures, 16 r²SCAN levels differed in VASP by 0.04 eV, and 47 formation energies by 0.08 (root mean squares; 3 and 6% of that gap).", "lab_check": "No energy or level of this defect in an amorphous film was compared with a measurement, so those and their trends with composition are unchecked. In crystals, the enthalpies of making ZnF₂ and GaF₃ from their metals' oxides and F₂, with O₂ given off, were compared with measured ones, at 298 K and with r²SCAN's harmonic modes. HSE06's were 2.5% off (0.05 eV for each F; a root mean square), within our bar of 0.2 eV, r²SCAN's and DD-PBE0's 3%, and HISS's 6%. HSE06's gap of amorphous InGaZnO₄ is 21% under measured ones, and DD-PBE0's and HISS's are 8 to 9% over.", "cell": {"atoms": "In42 Ga14 Zn14 O98", "side_Å": 13.07, "film's_density_g/cm³": 6.27}, "site": "cell 5, site 107, an O that was chosen at random, apart from its cell's others", "cell's_gap_eV": {"r²SCAN": 1.24, "HSE06": 2.33, "DD-PBE0": 3.11, "HISS": 3.23, "HSE06, relaxed": 2.39}, "calculated_static_permittivity_in_the_correction": 13.9, "charges": [{"charge": "−1", "starting_structures": "54", "it_is": "a fluoride ion", "its_anions": [{"atom": "F", "its_metals_(and_how_many_O_each_has)": "In at 2.20 Å (5 O), In at 2.26 Å (5 O)", "Bader_charge_e": -0.81}], "from_the_chosen_site_Å": 5.93, "film's_change": {"furthest_move": "Zn by 0.44 Å", "bonds_made": "1 Zn–O"}, "atoms_within_3.5_Å_xyz": "F 0.00 0.00 0.00; In 1.43 0.65 1.54; In 0.84 -2.07 -0.34; Ga -2.17 0.26 -1.04; Zn -1.76 -0.68 1.91; O 2.29 -1.14 0.84; O 0.72 -1.19 -2.33; O -1.14 1.47 -1.98; O -2.50 0.84 0.72; O -0.90 -2.36 1.30; O 0.09 2.36 1.65; O -0.21 -0.03 2.93; In 0.71 0.84 -2.73; O -2.26 -1.57 -1.25; Zn -1.71 2.68 0.91", "its_own_atoms'_wavenumbers_cm⁻¹": [324, 308, 182], "formation_energy_eV": {"r²SCAN": -3.48, "HSE06": -3.38, "DD-PBE0": -3.74, "HISS": -4.0, "HSE06, relaxed": -3.4}, "of_which_the_images'_correction_in_r²SCAN_eV": 0.1, "to_add_for_a_free_energy_eV": {"against": "1 bar of F₂", "100 °C": 0.32, "250 °C": 0.44}}], "note_on_the_runs": "A run of rough relaxations has up to four, with the time of all and the steps of the longest.", "run_times": ["rough r²SCAN relaxations of a search, in our DFT code, 16 runs (168 to 169 atoms): 75 to 1,953 s each on 4 vCPUs (AMD EPYC, Intel Xeon).", "relaxations with a learned potential, and not DFT (169 atoms): 9 s on one shared H100.", "r²SCAN relaxation and single point, in our DFT code, 2 runs (168 to 169 atoms): 270 to 273 s each on 8 vCPUs (AMD EPYC).", "single points in HSE06, DD-PBE0, HISS, with the search for lower states, in our DFT code (169 atoms): 49 s on one H100.", "HSE06 relaxation and single point, in our DFT code (169 atoms): 31 s on one H100.", "r²SCAN force constants by finite differences, in our DFT code, 2 runs (168 to 169 atoms): 237 to 387 s each on 8 vCPUs (AMD EPYC, Intel Xeon).", "the molecule F₂ in each method, with its modes, in our DFT code (2 atoms): 148 s on 8 vCPUs (AMD EPYC).", "rough r²SCAN relaxations of a search, in our DFT code (168 atoms): 42 s on 8 vCPUs (AMD EPYC).", "single points in HSE06, DD-PBE0, HISS, with the search for lower states, in our DFT code (168 atoms): 41 s on one H200.", "HSE06 relaxation and single point, in our DFT code (168 atoms): 20 s on one H200.", "single points in r²SCAN, HSE06, DD-PBE0, HISS, with the search for lower states, in our DFT code (168 atoms): 120 s on one H200.", "single points in HSE06, with the search for lower states, in our DFT code (168 atoms): 38 s on one H200."]}